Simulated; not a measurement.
{"formula": "Cu3NbS4", "space_group": "P-43m", "property": "shifts of the vibrations at Γ with pressure", "method": {"name": "harmonic modes at Γ, from force constants by perturbation theory in r²SCAN, in cells with 2% less and more volume, with the shape and atoms relaxed", "program": "The DFT code, with our own scripts for the modes and their slopes", "known_error": "In our tests on 14 insulators without moments, half of 62 measured slopes, all under 10 cm⁻¹ per GPa, were met within 0.4, and nine in ten within 1.1."}, "notes": ["A Grüneisen parameter is −d ln ν/d ln V, and a slope is that times the frequency over the bulk modulus, both at zero pressure and 0 K.", "In our tests, two codes' Grüneisen parameters differed by up to 0.15 for lines above 170 cm⁻¹, and mostly by up to 0.4 for those from 90 to 150, and none under 90 was compared. For a line near 90 cm⁻¹ that pressure softens fast, they were −5.9 and −4.4.", "Polar modes are taken at their transverse frequencies.", "The remaining notes are on the crystal's structure and ground state.", "r²SCAN puts Cu's and Ag's filled d levels too high, so such a compound's gap is typically 0.6 to 1.1 eV too narrow, and can close."], "structure": {"cell": {"a": 5.485}, "sites": [["Cu", "3c", 0, 0.5, 0.5], ["Nb", "1b", 0.5, 0.5, 0.5], ["S", "4e", 0.2568, 0.2568, 0.2568]], "relaxed_in": "r²SCAN", "starting_structure": "a measured one from the Crystallography Open Database"}, "values": {"highest_mode_slope_cm-1_per_GPa": 1.2, "highest_mode_gruneisen_parameter": 0.12, "least_gruneisen_parameter_of_modes_from_50_cm-1": -0.03, "modes": [{"frequency_cm-1": 87, "symmetry": "T1", "allowed_in": "neither Raman nor infrared", "gruneisen_parameter": 0.3, "slope_cm-1_per_GPa": 0.6, "kinetic_energy_and_motion": "Cu 91%"}, {"frequency_cm-1": 125, "symmetry": "T2", "allowed_in": "Raman and infrared", "gruneisen_parameter": 1.3, "slope_cm-1_per_GPa": 3.8, "kinetic_energy_and_motion": "Cu 78%, Nb 20%"}, {"frequency_cm-1": 198, "symmetry": "T2", "allowed_in": "Raman and infrared", "gruneisen_parameter": 1.47, "slope_cm-1_per_GPa": 6.8, "kinetic_energy_and_motion": "Cu 60%, Nb 22%, S 18%"}, {"frequency_cm-1": 226, "symmetry": "T1", "allowed_in": "neither Raman nor infrared", "gruneisen_parameter": 1.98, "slope_cm-1_per_GPa": 10.4, "kinetic_energy_and_motion": "S 91%; stretches Cu–S"}, {"frequency_cm-1": 241, "symmetry": "T2", "allowed_in": "Raman and infrared", "gruneisen_parameter": 1.14, "slope_cm-1_per_GPa": 6.3, "kinetic_energy_and_motion": "S 83%; stretches Cu–S"}, {"frequency_cm-1": 268, "symmetry": "E", "allowed_in": "Raman", "gruneisen_parameter": 1.02, "slope_cm-1_per_GPa": 6.3, "kinetic_energy_and_motion": "S 100%; stretches Cu–S"}, {"frequency_cm-1": 411, "symmetry": "A1", "allowed_in": "Raman", "gruneisen_parameter": -0.03, "slope_cm-1_per_GPa": -0.3, "kinetic_energy_and_motion": "S 100%; stretches Nb–S"}, {"frequency_cm-1": 433, "symmetry": "T2", "allowed_in": "Raman and infrared", "gruneisen_parameter": 0.12, "slope_cm-1_per_GPa": 1.2, "kinetic_energy_and_motion": "S 66%, Nb 32%; stretches Nb–S"}], "bulk_modulus_GPa": 43}, "measured": ["The measured highest infrared-active phonon that isn't an LO mode is 440 cm⁻¹, by infrared reflectivity (quoted by Salas et al., Revista Latinoamericana de Metalurgia y Materiales, 2014).", "A measured frequency includes anharmonicity, which a harmonic one leaves out, and a mode that the measurement doesn't see can lie higher."], "ground_state": {"method": "r²SCAN", "program": "dft", "energy_above_hull_meV_per_atom": 0, "magnetic_order": "none"}, "notes_on_the_results": {"notes": ["A separate calculation of its harmonic spectrum, by frozen waves, found no imaginary mode at its own wavevectors."]}, "run_times": {"this_property": ["r²SCAN relaxation in a fixed cell, 3 runs (8 atoms, 256 k-points): from 10 s (1 step) to 17 s (3 steps) on 4 vCPUs, summing to 39 s.", "r²SCAN DFPT Γ-point phonons with their ground state, 3 runs (8 atoms, 5×5×5 k-mesh): 13 to 20 s each on 16 vCPUs (AMD EPYC), summing to 49 s.", "Together these used 16 vCPU-minutes."]}}